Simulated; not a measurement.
{"material": "amorphous P₂Ti₂O₉ on GaN", "family": "amorphous insulators on GaN and silicon carbide", "design": {"channel": "GaN", "host": "Ti", "guest": "P", "share": 0.5, "nitrogen": 0}, "what": "one cell of amorphous P₂Ti₂O₉", "formula": "Ti16O72P16", "method": "Quenched from the melt with the learned potential PET-MAD, which also gave the vibrations, and relaxed with its cell in r²SCAN (our DFT code). The gap with vibrations is from one snapshot, so its difference from the gap at rest is noisy. A gap is at Γ. It passes over one filled level for every 20 anions, and up to as many empty ones that are spread over fewer than ten atoms. The optical permittivity is from r²SCAN in VASP.", "check_against_measurements": {"summary": "Barriers for holes were compared with 18 photoemission values from three groups, mostly of simple oxides on GaN. A change of insulator within one group's values was 0.63 eV off, against 1.03 eV for predicting no change, but among the metal oxides alone it was hardly better than predicting no change. Barriers for electrons failed the same check (1.6 eV off, no better than no change), and oxynitrides, the interface's own dipole and the other properties are unchecked.", "properties": {"barrier for holes": {"bar": "missed, with an error in a change of 0.63 eV, where 0.5 was allowed and predicting no change gives 1.03", "least_change_taken_as_resolved": "0.65 eV"}}, "failed": {"barrier for electrons": "an error in a change of 1.63 eV, against a bar of 0.50 and 1.60 for predicting no change"}}, "known_limit": "Against 12 measured cases on GaN and SiC, ten of this method's conduction edges were within about 0.8 eV, as often high as low. MgO's was about 3 eV too low, and that of an oxide of Al and Ti 1.5 eV too high. So a change in the barrier for electrons between insulators was no better than predicting none.", "caveats": ["By our own rule, a cell is partly crystallised if its cations' strongest Bragg peak is over half a perfect crystal's. Glassy ones have 0.15 to 0.4 of it, and some lie between.", "The hybrid's gaps of these glasses can miss those of real films by about 2 eV either way. Silica's is 9.9 eV against a measured 8.9 (Afanas'ev and Stesmans, 2000), and MgO's barriers on GaN are 2.3 eV for holes and 0.1 for electrons, against a measured 1.2 and 2.8 (Supardan and colleagues, 2019)."], "quench_ps": 13.8, "partly_crystallised": false, "density_g_cm3": 2.267, "optical_permittivity_zz": 2.793, "gap_ev": {"r2scan": 3.648, "hse06": 4.882, "dielectric_dependent_pbe0": 6.74, "dielectric_dependent_pbe0_with_vibrations": 6.55}, "cations": {"P": {"anions_around": 4.0, "median_bond_angstrom": 1.535}, "Ti": {"anions_around": 5.25, "median_bond_angstrom": 1.921}}, "largest_force_left_ev_angstrom": 0.044, "structure_from_learned_potential": {"lattice_angstrom": [[12.114, 0.0, 0.0], [0.0, 12.114, 0.0], [0.0, 0.0, 12.114]], "sites_fractional": [["O", 0.9809, 0.622, 0.5241], ["O", 0.7587, 0.8322, 0.688], ["O", 0.7551, 0.7567, 0.2804], ["O", 0.2754, 0.2209, 0.7], ["O", 0.5862, 0.4471, 0.3398], ["O", 0.329, 0.7781, 0.7458], ["O", 0.1462, 0.1737, 0.4217], ["O", 0.6619, 0.6805, 0.0663], ["Ti", 0.7896, 0.4443, 0.844], ["O", 0.1187, 0.7564, 0.7665], ["Ti", 0.0221, 0.7095, 0.6433], ["O", 0.1704, 0.6518, 0.4058], ["O", 0.4933, 0.822, 0.1467], ["Ti", 0.4583, 0.4328, 0.2524], ["Ti", 0.4872, 0.7622, 0.7852], ["O", 0.2322, 0.2502, 0.2095], ["P", 0.5487, 0.4435, 0.0197], ["O", 0.4064, 0.5685, 0.2725], ["O", 0.1371, 0.362, 0.801], ["O", 0.4535, 0.8214, 0.924], ["P", 0.2073, 0.7693, 0.3919], ["P", 0.0251, 0.0263, 0.0682], ["Ti", 0.6557, 0.8886, 0.5908], ["O", 0.5979, 0.2014, 0.548], ["O", 0.2194, 0.0043, 0.3191], ["O", 0.7103, 0.5936, 0.4083], ["P", 0.6782, 0.7136, 0.371], ["O", 0.0017, 0.2403, 0.7184], ["O", 0.9118, 0.9657, 0.0716], ["O", 0.3837, 0.3412, 0.3349], ["P", 0.1842, 0.9264, 0.2286], ["O", 0.8426, 0.1247, 0.7853], ["O", 0.7653, 0.6007, 0.8622], ["O", 0.5578, 0.0002, 0.4958], ["O", 0.3438, 0.408, 0.1305], ["O", 0.6491, 0.2365, 0.7522], ["P", 0.9029, 0.1635, 0.6854], ["O", 0.5648, 0.3914, 0.1312], ["O", 0.9162, 0.6844, 0.74], ["P", 0.2934, 0.2963, 0.1116], ["O", 0.4772, 0.3594, 0.9465], ["O", 0.6706, 0.787, 0.4707], ["O", 0.6921, 0.4086, 0.5076], ["Ti", 0.6197, 0.6287, 0.9223], ["Ti", 0.7148, 0.1814, 0.872], ["P", 0.3222, 0.1582, 0.6014], ["P", 0.2245, 0.8012, 0.81], ["O", 0.3844, 0.2016, 0.8743], ["O", 0.644, 0.7661, 0.8559], ["O", 0.7564, 0.0483, 0.9583], ["Ti", 0.1059, 0.5408, 0.5131], ["O", 0.7306, 0.4222, 0.7181], ["Ti", 0.4116, 0.7116, 0.2405], ["Ti", 0.6434, 0.7839, 0.1607], ["O", 0.5361, 0.5504, 0.5199], ["O", 0.1811, 0.853, 0.4797], ["O", 0.2376, 0.7841, 0.934], ["O", 0.6283, 0.0327, 0.6763], ["O", 0.4377, 0.1085, 0.6378], ["O", 0.0247, 0.1456, 0.0622], ["O", 0.8414, 0.859, 0.9162], ["O", 0.329, 0.7759, 0.3541], ["Ti", 0.245, 0.2961, 0.3814], ["P", 0.4634, 0.2308, 0.9669], ["O", 0.1626, 0.1216, 0.8653], ["O", 0.0011, 0.9956, 0.4498], ["O", 0.9757, 0.8588, 0.6012], ["O", 0.8317, 0.2273, 0.6029], ["O", 0.303, 0.9981, 0.9665], ["P", 0.8014, 0.9421, 0.0018], ["O", 0.328, 0.7074, 0.1177], ["O", 0.4016, 0.2156, 0.0808], ["O", 0.5727, 0.1742, 0.9649], ["O", 0.8075, 0.9669, 0.5262], ["O", 0.1998, 0.9355, 0.7979], ["O", 0.7835, 0.3016, 0.9123], ["O", 0.5438, 0.8218, 0.6583], ["Ti", 0.1521, 0.0346, 0.4556], ["O", 0.9425, 0.4258, 0.8003], ["O", 0.0468, 0.4146, 0.6166], ["P", 0.62, 0.499, 0.4501], ["O", 0.2302, 0.2934, 0.0005], ["Ti", 0.2362, 0.2516, 0.8487], ["O", 0.496, 0.5558, 0.0173], ["O", 0.1427, 0.8149, 0.2796], ["O", 0.2489, 0.0572, 0.5768], ["O", 0.5105, 0.6203, 0.8129], ["O", 0.5687, 0.7125, 0.3029], ["Ti", 0.6955, 0.3032, 0.6194], ["P", 0.9278, 0.9612, 0.548], ["Ti", 0.3586, 0.8289, 0.0347], ["P", 0.0316, 0.371, 0.7304], ["O", 0.9631, 0.0631, 0.6331], ["P", 0.5587, 0.0866, 0.5858], ["O", 0.2733, 0.9155, 0.1467], ["O", 0.0916, 0.9653, 0.9719], ["O", 0.6554, 0.4617, 0.9517], ["O", 0.1538, 0.6104, 0.6266], ["O", 0.1768, 0.413, 0.4273], ["P", 0.1985, 0.0065, 0.9046], ["O", 0.7248, 0.8962, 0.0893], ["Ti", 0.795, 0.7555, 0.8056], ["O", 0.3361, 0.2341, 0.5045], ["O", 0.0744, 0.9739, 0.1774]]}, "structure_after_r2scan": {"lattice_angstrom": [[11.972, 0.616, 0.036], [0.616, 12.115, 0.262], [0.036, 0.262, 12.224]], "sites_fractional": [["O", 0.9855, 0.6282, 0.5301], ["O", 0.7691, 0.8166, 0.6749], ["O", 0.7578, 0.7296, 0.2678], ["O", 0.2712, 0.207, 0.7162], ["O", 0.5965, 0.4385, 0.3391], ["O", 0.3347, 0.8145, 0.7392], ["O", 0.1552, 0.1861, 0.4135], ["O", 0.6583, 0.6729, 0.0607], ["Ti", 0.7738, 0.44, 0.8368], ["O", 0.1302, 0.7782, 0.7462], ["Ti", 0.0303, 0.7058, 0.6514], ["O", 0.1793, 0.6674, 0.4298], ["O", 0.4841, 0.8165, 0.1404], ["Ti", 0.4642, 0.428, 0.2568], ["Ti", 0.4934, 0.7717, 0.7636], ["O", 0.2341, 0.2676, 0.211], ["P", 0.5414, 0.4541, 0.0159], ["O", 0.4103, 0.5667, 0.2797], ["O", 0.1232, 0.357, 0.8014], ["O", 0.4622, 0.7756, 0.9273], ["P", 0.2106, 0.7813, 0.4024], ["P", 0.9996, 0.0197, 0.0686], ["Ti", 0.6681, 0.8856, 0.576], ["O", 0.5897, 0.2073, 0.5629], ["O", 0.2116, 0.0108, 0.3097], ["O", 0.7102, 0.5814, 0.4111], ["P", 0.6824, 0.7038, 0.3654], ["O", 0.0203, 0.2272, 0.6958], ["O", 0.9145, 0.9297, 0.0665], ["O", 0.3952, 0.3313, 0.3361], ["P", 0.1704, 0.9323, 0.2302], ["O", 0.8749, 0.139, 0.809], ["O", 0.7566, 0.5978, 0.8514], ["O", 0.5676, 0.0151, 0.4895], ["O", 0.3422, 0.4221, 0.1352], ["O", 0.6585, 0.2171, 0.7656], ["P", 0.915, 0.1586, 0.6952], ["O", 0.5657, 0.4018, 0.1281], ["O", 0.9357, 0.6737, 0.7558], ["P", 0.2957, 0.3144, 0.115], ["O", 0.4782, 0.3689, 0.9482], ["O", 0.6866, 0.7844, 0.4551], ["O", 0.6927, 0.4002, 0.5141], ["Ti", 0.6007, 0.6416, 0.9166], ["Ti", 0.7305, 0.18, 0.8878], ["P", 0.3177, 0.1584, 0.6098], ["P", 0.2251, 0.821, 0.8023], ["O", 0.3951, 0.2107, 0.8849], ["O", 0.6387, 0.7758, 0.84], ["O", 0.7602, 0.0272, 0.9459], ["Ti", 0.1126, 0.542, 0.5189], ["O", 0.6922, 0.4183, 0.7253], ["Ti", 0.4102, 0.7101, 0.2411], ["Ti", 0.6404, 0.7732, 0.1544], ["O", 0.5249, 0.5487, 0.506], ["O", 0.1951, 0.8705, 0.4844], ["O", 0.2384, 0.784, 0.922], ["O", 0.6368, 0.0205, 0.6721], ["O", 0.4384, 0.101, 0.6401], ["O", 0.9555, 0.1342, 0.0492], ["O", 0.8396, 0.8289, 0.9194], ["O", 0.3297, 0.7791, 0.3528], ["Ti", 0.2501, 0.3026, 0.3799], ["P", 0.4722, 0.2404, 0.9751], ["O", 0.1651, 0.1352, 0.8992], ["O", 0.0062, 0.0208, 0.4595], ["O", 0.9846, 0.8529, 0.5848], ["O", 0.8306, 0.2223, 0.6167], ["O", 0.3104, 0.9798, 0.9628], ["P", 0.8018, 0.9179, 0.9989], ["O", 0.3241, 0.7042, 0.1216], ["O", 0.4094, 0.2282, 0.0882], ["O", 0.5864, 0.1799, 0.9806], ["O", 0.812, 0.9762, 0.5207], ["O", 0.1837, 0.9558, 0.8054], ["O", 0.7796, 0.3069, 0.9205], ["O", 0.5505, 0.8244, 0.6349], ["Ti", 0.1586, 0.0459, 0.4531], ["O", 0.9202, 0.4058, 0.7679], ["O", 0.0574, 0.4079, 0.6068], ["P", 0.6192, 0.492, 0.4474], ["O", 0.2334, 0.3156, 0.0037], ["Ti", 0.2378, 0.2564, 0.86], ["O", 0.4775, 0.5672, 0.0057], ["O", 0.1323, 0.828, 0.2964], ["O", 0.2498, 0.064, 0.5775], ["O", 0.5198, 0.6274, 0.7862], ["O", 0.5678, 0.7154, 0.3042], ["Ti", 0.6866, 0.2979, 0.6326], ["P", 0.9334, 0.9664, 0.5475], ["Ti", 0.3585, 0.8155, 0.0283], ["P", 0.0287, 0.3587, 0.7156], ["O", 0.9588, 0.0444, 0.6506], ["P", 0.5626, 0.0874, 0.5874], ["O", 0.2502, 0.9058, 0.1413], ["O", 0.0944, 0.971, 0.9865], ["O", 0.6477, 0.4741, 0.9494], ["O", 0.1559, 0.5953, 0.6405], ["O", 0.1789, 0.4263, 0.4159], ["P", 0.1963, 0.0105, 0.9169], ["O", 0.7196, 0.8842, 0.086], ["Ti", 0.7965, 0.7416, 0.8022], ["O", 0.3251, 0.2466, 0.5207], ["O", 0.0538, 0.9903, 0.1847]]}, "run_times": ["r²SCAN and HSE06 on the channel's crystal in our DFT code (4 atoms): 11 s on 16 vCPUs (Intel Xeon).", "melt, quench and vibrations of the glass with PET-MAD, 6 runs (104 atoms): 1,196 to 1,385 s each on 4 vCPUs (Intel Xeon).", "r²SCAN relaxation of the glass in our DFT code, 6 runs (104 atoms): 151 to 1,055 s each on 16 vCPUs (AMD EPYC, Intel Xeon).", "levels of the glass in our DFT code, once with HSE06 and twice with dielectric-dependent PBE0, 6 runs (104 atoms): 420 to 605 s each on 16 vCPUs (AMD EPYC, Intel Xeon).", "melt and quench of the insulator on the channel with PET-MAD, 10 runs (294 atoms): 1,261 to 2,112 s each on 16 vCPUs (AMD EPYC).", "r²SCAN relaxation of the stack in our DFT code, 10 runs (384 atoms): 366 to 934 s each on 16 vCPUs (AMD EPYC, Intel Xeon)."]}